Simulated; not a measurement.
{"material": "amorphous Hf₆₆Al₃₄ oxide", "family": "amorphous high-κ oxides", "design": {"base": "Hf", "second": "Al", "second_percent": 34, "third": null, "third_percent": 0, "fourth": null, "fourth_percent": 0, "nitrogen": 0}, "nominal_atomic_percent": {"Al": 12.01, "Hf": 23.32, "O": 64.66}, "method": "One cell of this glass, which learned potentials quenched from the melt and DFT then relaxed. One cell's values scatter about the glass's. Springs kept the hot anions from pairing. So fast a quench leaves more disorder than a real glass has, and the composition may really crystallise or unmix. VASP then calculated the cells in r²SCAN+rVV10 at one k-point, without spin. A cell counts as relaxed if no force is over 0.15 eV/Å. A learned potential proposes how the ions follow a strain or a field, and directions in which it slides are pinned. That can leave one cell's modulus a fifth too high. The moduli are Voigt's averages, an upper bound. Neighbours are counted within 1.32 times the cation's usual distance to its three nearest anions, and their means are over the cations. The mean bond length averages each kind of bond's median. The formation energy is from the elements' crystals and molecules, whose runs had their own cutoff and k-meshes, with no correction. The electrons' responses are plain r²SCAN's. The spectrum is of independent electrons on a finer mesh, with the empty bands raised by HSE06's shift. Tauc's line is fitted where α is 30,000 to 200,000 per cm, and no gap is given where it ends well below the cells' lowest transitions. The index is at 633 nm, from ε∞ in a finite field, with that spectrum's dispersion.", "check_against_measurements": {"summary": "Against measurements on dense films and bulk glasses of oxides and oxynitrides, this method's mean error, and its root-mean-square error in a change, were: density 1% low and 5% (45 cases); Young's modulus 18% low and 21% (29 cases); index 1% high and 3% (34 cases); dielectric constant κ 3% low and 37% (76 cases); Tauc gap 13% low and 23% (31 cases, and 1 with no value). Over amorphous materials of all sorts, they were 1% high and 2% for 50 bond lengths, and 1% high and 13% for 53 coordination numbers. No formation energy or thermal conductivity was compared.", "properties": {"density": {"bar": "met", "least_change_taken_as_resolved": "12%"}, "Young's modulus": {"bar": "missed, with an error in a change of 21% (23% among films), against a bar of 11% and 64% for predicting no change", "least_change_taken_as_resolved": "26%"}, "refractive index": {"bar": "missed, with an error in a change of 4.1% among films, against a bar of 3.5% and 19% for predicting no change", "least_change_taken_as_resolved": "7%"}, "dielectric constant κ": {"bar": "missed, with an error in a change of 37% (45% among films), against a bar of 15% and 90% for predicting no change", "least_change_taken_as_resolved": "57%"}, "Tauc gap": {"bar": "missed, with an error in a change of 23%, against a bar of 9% and 39% for predicting no change", "least_change_taken_as_resolved": "26%"}, "mean bond length": {"bar": "missed, with an error in a change of 2.7% among films, against a bar of 2% and 22% for predicting no change", "least_change_taken_as_resolved": "4%"}, "mean coordination number": {"bar": "missed, with an error in a change of 13% (15% among films), against a bar of 10% and 69% for predicting no change", "least_change_taken_as_resolved": "17%"}}}, "atoms_in_the_cell": {"Al": 12, "Hf": 23, "O": 64}, "density_g_per_cm3": 7.572, "youngs_modulus_gpa": 140.732, "mean_coordination": 5.743, "mean_bond_length_angstrom": 2.03, "formation_energy_ev_per_atom": -3.563, "bulk_modulus_gpa": 109.009, "shear_modulus_gpa": 54.767, "failures": [], "structure_from_the_learned_potential": {"cubic_cell_side_angstrom": 10.625, "positions_angstrom": {"Al": [[4.028, 8.315, 4.157], [9.297, 7.91, 1.887], [3.094, 6.024, 5.414], [2.212, 5.19, 7.68], [6.874, 5.795, 9.037], [1.554, 4.261, 10.062], [10.601, 5.892, 5.175], [5.359, 4.722, 7.043], [5.969, 7.557, 6.305], [0.832, 6.346, 1.958], [9.022, 5.408, 10.585], [4.462, 3.545, 9.628]], "Hf": [[9.731, 3.967, 7.682], [7.932, 1.063, 8.122], [1.395, 1.083, 6.594], [1.003, 8.906, 4.375], [6.663, 4.125, 1.783], [6.398, 0.136, 4.459], [2.362, 0.833, 9.733], [1.974, 0.992, 2.83], [5.528, 9.147, 9.374], [4.741, 1.789, 1.413], [3.499, 4.944, 2.104], [10.069, 3.625, 2.786], [6.11, 7.481, 1.268], [10.061, 1.985, 0.232], [4.145, 2.999, 4.66], [7.805, 3.617, 5.108], [9.152, 8.91, 6.587], [9.31, 0.787, 4.279], [1.996, 8.56, 8.19], [2.992, 8.713, 1.274], [4.34, 10.554, 6.912], [10.178, 9.592, 9.8], [7.651, 0.26, 1.436]], "O": [[2.662, 9.593, 3.277], [3.144, 0.296, 1.115], [9.594, 3.959, 0.757], [0.482, 2.723, 6.977], [2.466, 9.686, 6.437], [0.619, 0.337, 0.283], [5.889, 3.988, 5.56], [1.578, 8.677, 10.282], [8.12, 4.353, 3.142], [5.451, 3.243, 3.133], [9.118, 9.268, 0.857], [9.254, 2.567, 9.04], [0.308, 10.62, 3.322], [1.417, 5.434, 6.049], [2.564, 6.852, 1.977], [2.389, 1.63, 4.786], [8.606, 0.651, 10.222], [4.934, 9.533, 5.089], [9.063, 1.646, 2.118], [7.25, 5.402, 0.301], [8.094, 0.139, 6.05], [10.003, 6.581, 0.841], [0.241, 7.955, 2.721], [5.339, 5.79, 2.107], [10.616, 8.277, 8.127], [3.056, 1.447, 7.631], [8.069, 2.795, 6.929], [1.631, 4.868, 1.071], [10.35, 7.634, 5.378], [5.721, 0.48, 2.618], [4.159, 1.862, 10.026], [7.559, 8.09, 5.881], [3.661, 4.591, 6.592], [6.695, 2.234, 0.929], [8.652, 9.774, 8.353], [10.553, 10.29, 5.701], [6.049, 0.443, 8.324], [7.467, 1.855, 4.3], [3.254, 4.807, 4.056], [8.63, 5.408, 8.859], [2.779, 6.872, 7.702], [1.295, 2.559, 10.004], [5.272, 8.723, 7.426], [9.872, 2.7, 4.533], [6.289, 6.156, 7.346], [6.582, 7.433, 9.712], [8.041, 10.084, 3.35], [0.793, 2.403, 2.034], [0.248, 5.391, 3.428], [4.653, 3.89, 0.721], [0.902, 0.092, 8.413], [4.729, 6.916, 5.209], [9.245, 4.974, 5.88], [6.366, 9.647, 0.508], [5.786, 4.21, 8.712], [4.317, 8.051, 0.0], [4.733, 8.341, 2.52], [3.283, 2.6, 2.613], [3.578, 9.894, 8.903], [3.061, 4.47, 9.171], [0.669, 4.96, 8.706], [7.717, 7.441, 2.331], [2.449, 7.511, 4.636], [5.071, 1.377, 5.589]]}}, "structure_relaxed_by_dft": {"cubic_cell_side_angstrom": 10.614, "positions_angstrom": {"Al": [[4.018, 8.295, 4.142], [9.293, 7.912, 1.909], [3.087, 6.011, 5.418], [2.199, 5.177, 7.683], [6.868, 5.794, 9.018], [1.543, 4.261, 10.068], [10.585, 5.892, 5.175], [5.354, 4.714, 7.032], [5.956, 7.552, 6.29], [0.839, 6.351, 1.969], [9.017, 5.414, 10.579], [4.453, 3.544, 9.623]], "Hf": [[9.71, 3.974, 7.667], [7.922, 1.073, 8.117], [1.383, 1.084, 6.587], [1.014, 8.912, 4.401], [6.652, 4.118, 1.771], [6.415, 0.099, 4.469], [2.369, 0.835, 9.72], [1.974, 0.983, 2.817], [5.509, 9.143, 9.357], [4.754, 1.769, 1.413], [3.498, 4.926, 2.116], [10.072, 3.637, 2.773], [6.104, 7.465, 1.244], [10.057, 1.979, 0.233], [4.139, 2.981, 4.657], [7.787, 3.616, 5.083], [9.141, 8.923, 6.586], [9.305, 0.807, 4.269], [1.99, 8.551, 8.175], [2.99, 8.699, 1.281], [4.334, 10.541, 6.892], [10.177, 9.576, 9.794], [7.658, 0.248, 1.437]], "O": [[2.667, 9.578, 3.276], [3.146, 0.285, 1.108], [9.59, 3.956, 0.742], [0.492, 2.739, 6.974], [2.441, 9.668, 6.414], [0.626, 0.329, 0.292], [5.864, 3.96, 5.553], [1.574, 8.665, 10.268], [8.118, 4.335, 3.122], [5.449, 3.242, 3.124], [9.109, 9.262, 0.867], [9.259, 2.553, 9.017], [0.317, 10.609, 3.333], [1.405, 5.429, 6.051], [2.576, 6.835, 1.977], [2.376, 1.609, 4.787], [8.599, 0.652, 10.22], [4.914, 9.512, 5.081], [9.06, 1.646, 2.117], [7.244, 5.415, 0.299], [8.108, 0.166, 6.054], [9.994, 6.585, 0.853], [0.261, 7.96, 2.723], [5.329, 5.779, 2.094], [10.601, 8.274, 8.108], [3.053, 1.436, 7.618], [8.053, 2.807, 6.918], [1.614, 4.852, 1.097], [10.331, 7.64, 5.373], [5.745, 0.476, 2.629], [4.167, 1.856, 10.009], [7.521, 8.152, 5.854], [3.65, 4.583, 6.601], [6.696, 2.228, 0.913], [8.636, 9.771, 8.353], [10.539, 10.298, 5.71], [6.037, 0.435, 8.289], [7.454, 1.842, 4.301], [3.249, 4.79, 4.066], [8.625, 5.404, 8.852], [2.771, 6.861, 7.68], [1.307, 2.556, 10.0], [5.244, 8.699, 7.415], [9.849, 2.724, 4.525], [6.302, 6.145, 7.316], [6.57, 7.43, 9.686], [8.063, 10.067, 3.352], [0.799, 2.396, 2.028], [0.244, 5.404, 3.436], [4.639, 3.866, 0.729], [0.896, 0.092, 8.41], [4.722, 6.899, 5.197], [9.224, 4.98, 5.868], [6.356, 9.651, 0.496], [5.777, 4.222, 8.711], [4.318, 8.044, 0.003], [4.734, 8.33, 2.51], [3.294, 2.572, 2.627], [3.562, 9.878, 8.884], [3.052, 4.475, 9.18], [0.659, 4.957, 8.71], [7.704, 7.44, 2.326], [2.443, 7.494, 4.628], [5.065, 1.353, 5.563]]}}, "run_times": ["melt and quench on the learned potential PET-MAD-S 1.6 (with VASP's single points, to correct its pressure), 4 runs (99 to 102 atoms): 4,451 to 7,224 s each on 4 vCPUs (AMD EPYC).", "r²SCAN+rVV10 relaxation in VASP, 6 runs (99 to 102 atoms): 255 to 1,175 s each on 16 vCPUs (AMD EPYC, Intel Xeon).", "r²SCAN response to a field in VASP, 4 runs (99 to 102 atoms): 770 to 1,406 s each on 16 vCPUs (AMD EPYC, Intel Xeon).", "r²SCAN+rVV10 force constants in VASP, 4 runs (99 to 102 atoms): 452 to 2,033 s each on 16 vCPUs (AMD EPYC, Intel Xeon).", "r²SCAN+rVV10 elastic constants in VASP, 6 runs (99 to 102 atoms): 794 to 1,374 s each on 16 vCPUs (AMD EPYC, Intel Xeon).", "HSE06 levels in VASP, 4 runs (99 to 102 atoms): 138 to 208 s each on 16 vCPUs (AMD EPYC, Intel Xeon).", "r²SCAN optical spectrum in VASP, 4 runs (99 to 102 atoms): 294 to 769 s each on 16 vCPUs (AMD EPYC).", "melt and quench on the learned potential PET-MAD-S 1.6, 2 runs (99 atoms): 3,518 to 3,731 s each on 4 vCPUs (Intel Xeon)."]}